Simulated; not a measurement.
{"formula": "La4GeAsN", "space_group": "Cmcm", "property": "magnetic ground state among collinear orders", "method": {"name": "r²SCAN+rVV10", "program": "dft", "known_error": "On metals with no moment on V to Ni or in an f shell in our tests, it told rightly whether a magnet has a net moment or is an antiferromagnet in 4 of 7, gave moments to 7 of 18 that have no magnetic order, and made weak magnets' moments several times too large. Its competing phases and elements may have used any of our builds. Put on one zero, their energies agreed within 0.13 meV per atom in nine of ten, but about one magnetic run in fifty ended in another state."}, "notes": ["The moments are spins alone, and a site's is that within a sphere whose radius is about 0.4 of its atom's shortest bond.", "A label such as La2 counts that element's sites, in the structure's order.", "The polarisation is averaged over about 0.1 eV.", "r²SCAN+rVV10 can give a metal moments that are too large, or that the real one lacks, and can choose the wrong order."], "caution": "Some of these results are doubtful; see the notes after them.", "structure": {"cell": {"a": 6.803, "b": 16.315, "c": 6.816}, "sites": [["La", "4c", 0, 0.0751, 0.25], ["La", "4c", 0, 0.4249, 0.25], ["La", "8d", 0.25, 0.25, 0], ["Ge", "4c", 0, 0.8856, 0.25], ["As", "4c", 0, 0.6132, 0.25], ["N", "4c", 0, 0.2263, 0.25]], "relaxed_in": "r²SCAN+rVV10", "starting_structure": "a calculated one from the Alexandria database"}, "values": {"magnetic_order": "ferromagnetic", "kind_of_order_is_decided_in_this_method": true, "net_moment_μB_per_formula_unit": 1.12, "magnetisation_T": 0.069, "site_moments_μB": {"La2": 0.25, "La3": 0.04}, "spin_polarisation_at_fermi_level_percent": 27, "list_of_orders": [{"order": "parallel spins", "energy_meV_per_magnetic_atom": 0}, {"order": "spins opposed in none of the La2–La2 pairs at 4.20 Å, none of the other La2–La2 pairs at 6.80 Å and all of the La2–La2 pairs at 7.47 Å", "energy_meV_per_magnetic_atom": 13.4}, {"order": "spins opposed in 1/4 of the La2–La2 pairs at 4.20 Å, none of the other La2–La2 pairs at 6.80 Å and 3/4 of the La2–La2 pairs at 7.47 Å (0.2 μB on only half of the La)", "energy_meV_per_magnetic_atom": 13.7}, {"order": "spins opposed in all of the La2–La2 pairs at 4.20 Å, none of the other La2–La2 pairs at 6.80 Å and none of the La2–La2 pairs at 7.47 Å", "energy_meV_per_magnetic_atom": 15.1}]}, "ground_state": {"method": "r²SCAN+rVV10", "program": "dft", "energy_above_hull_meV_per_atom": 107}, "notes_on_the_results": {"notes": ["By their coarse meshes of k-points, the list's energies can be several meV off.", "The crystal's relaxation moved far from the starting structure.", "This is the lowest state found from ten collinear starts. The list's distances and energies, per magnetic atom, are from rougher runs with fewer k-points, on the structure relaxed from parallel spins. With the two compared states relaxed and with the full k-points, the best other state (spins opposed in all of the La2–La2 pairs at 4.20 Å, none of other La2–La2 at 6.80 Å and none of La2–La2 at 7.47 Å) lies 11.9 meV per magnetic atom higher. Most of the moment lies outside the spheres of the atoms that count as magnetic, so these energies aren't couplings between those atoms' spins. The list leaves out further states, from +18.8 up. The atoms that count as magnetic here are 1/4 of the La."]}}